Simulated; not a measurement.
{"series": "β-hydride elimination, as the reaction changes (crystal: GaP; face: (110); cover of the other sites: none; site: two bonded surface atoms; other atom's group: H)", "what_changes": "the reaction", "about": "These values are gathered from the members' own records, and the series may have further members that aren't given here. A pair of members is compared in the methods that have both. The methods disagree on it if two put it in opposite orders, each by more than any stated margin, and it's otherwise too close to tell if one is within that margin. Signs are counted likewise. A percentage is null where the mean size is within the margin. Agreement between methods doesn't show that they're right.", "quantities": [{"quantity": "the barrier from the lowest earlier minimum on the surface to the saddle, in eV", "methods_and_checks": ["Plane-wave PAW DFT on slabs in the DFT code, with no zero-point terms. A learned potential proposed the structures, r²SCAN+rVV10 converged them, and any other method is a single point on those. Too few measurements were found to check this sort of step. Against 2 barriers to ethylene's leaving from ethyl groups on Si(001), with and without Ge, with zero-point terms added and the lowest of our mechanisms for each, r²SCAN+rVV10 was off by 0.06 eV on average (3% of their mean size), and too high in 1. On the same structures the error was 0.17 eV (9%) in HSE06-D3(BJ), 0.16 eV (8%) in rev-vdW-DF2, 0.59 eV (31%) in RPBE. Both references rest on desorption peaks with an assumed prefactor, and are uncertain by about 15%. RPBE has no dispersion term, so can put a state that dispersion binds, as it does a large adsorbed molecule, far too high. The methods' agreement is therefore also counted without it."], "members": [{"member": "AsHC(CH₃)₃* → AsH* + H* + CH₂C(CH₃)₂(g), at two bonded surface atoms (Ga–AsHC(CH₃)₃ and P–H)", "note": "Its own record lists a doubt.", "r²SCAN+rVV10": 2.56, "HSE06-D3(BJ)": 2.75, "rev-vdW-DF2": 2.4, "RPBE": 2.32}, {"member": "PHC(CH₃)₃* → PH* + H* + CH₂C(CH₃)₂(g), at two bonded surface atoms (Ga–PHC(CH₃)₃ and P–H)", "r²SCAN+rVV10": 2.59, "HSE06-D3(BJ)": 2.77, "rev-vdW-DF2": 2.71, "RPBE": 2.88}], "agreement": {"margin": 0.03, "all methods but RPBE": {"on_each_member's_sign": {"agree": 2, "disagree": 0}, "on_each_pair's_order": {"agree": 0, "disagree": 0, "too_close_to_tell": 1}}, "all methods": {"on_each_member's_sign": {"agree": 2, "disagree": 0}, "on_each_pair's_order": {"agree": 0, "disagree": 0, "too_close_to_tell": 1}}, "HSE06-D3(BJ) against r²SCAN+rVV10": {"on_each_member's_sign": {"agree": 2, "disagree": 0}, "on_each_pair's_order": {"agree": 0, "disagree": 0, "too_close_to_tell": 1}, "mean_difference": 0.185, "mean_absolute_difference_as_percent_of_the_mean_size": 7.2, "mean_absolute_difference_in_changes_between_members_as_percent_of_their_mean_size": null}, "rev-vdW-DF2 against r²SCAN+rVV10": {"on_each_member's_sign": {"agree": 2, "disagree": 0}, "on_each_pair's_order": {"agree": 0, "disagree": 0, "too_close_to_tell": 1}, "mean_difference": -0.02, "mean_absolute_difference_as_percent_of_the_mean_size": 5.4, "mean_absolute_difference_in_changes_between_members_as_percent_of_their_mean_size": null}, "RPBE against r²SCAN+rVV10": {"on_each_member's_sign": {"agree": 2, "disagree": 0}, "on_each_pair's_order": {"agree": 0, "disagree": 0, "too_close_to_tell": 1}, "mean_difference": 0.025, "mean_absolute_difference_as_percent_of_the_mean_size": 10.3, "mean_absolute_difference_in_changes_between_members_as_percent_of_their_mean_size": null}}}, {"quantity": "the largest rise on the whole way from the reactants to the products, any desorption included, in eV", "methods_and_checks": ["Plane-wave PAW DFT on slabs in the DFT code, with no zero-point terms. A learned potential proposed the structures, r²SCAN+rVV10 converged them, and any other method is a single point on those. Too few measurements were found to check this sort of step. Against 2 barriers to ethylene's leaving from ethyl groups on Si(001), with and without Ge, with zero-point terms added and the lowest of our mechanisms for each, r²SCAN+rVV10 was off by 0.06 eV on average (3% of their mean size), and too high in 1. On the same structures the error was 0.17 eV (9%) in HSE06-D3(BJ), 0.16 eV (8%) in rev-vdW-DF2, 0.59 eV (31%) in RPBE. Both references rest on desorption peaks with an assumed prefactor, and are uncertain by about 15%. RPBE has no dispersion term, so can put a state that dispersion binds, as it does a large adsorbed molecule, far too high. The methods' agreement is therefore also counted without it."], "members": [{"member": "AsHC(CH₃)₃* → AsH* + H* + CH₂C(CH₃)₂(g), at two bonded surface atoms (Ga–AsHC(CH₃)₃ and P–H)", "note": "Its own record lists a doubt.", "r²SCAN+rVV10": 2.56, "HSE06-D3(BJ)": 2.75, "rev-vdW-DF2": 2.4, "RPBE": 2.32}, {"member": "PHC(CH₃)₃* → PH* + H* + CH₂C(CH₃)₂(g), at two bonded surface atoms (Ga–PHC(CH₃)₃ and P–H)", "r²SCAN+rVV10": 2.59, "HSE06-D3(BJ)": 2.77, "rev-vdW-DF2": 2.71, "RPBE": 2.88}], "agreement": {"margin": 0.03, "all methods but RPBE": {"on_each_member's_sign": {"agree": 2, "disagree": 0}, "on_each_pair's_order": {"agree": 0, "disagree": 0, "too_close_to_tell": 1}}, "all methods": {"on_each_member's_sign": {"agree": 2, "disagree": 0}, "on_each_pair's_order": {"agree": 0, "disagree": 0, "too_close_to_tell": 1}}, "HSE06-D3(BJ) against r²SCAN+rVV10": {"on_each_member's_sign": {"agree": 2, "disagree": 0}, "on_each_pair's_order": {"agree": 0, "disagree": 0, "too_close_to_tell": 1}, "mean_difference": 0.185, "mean_absolute_difference_as_percent_of_the_mean_size": 7.2, "mean_absolute_difference_in_changes_between_members_as_percent_of_their_mean_size": null}, "rev-vdW-DF2 against r²SCAN+rVV10": {"on_each_member's_sign": {"agree": 2, "disagree": 0}, "on_each_pair's_order": {"agree": 0, "disagree": 0, "too_close_to_tell": 1}, "mean_difference": -0.02, "mean_absolute_difference_as_percent_of_the_mean_size": 5.4, "mean_absolute_difference_in_changes_between_members_as_percent_of_their_mean_size": null}, "RPBE against r²SCAN+rVV10": {"on_each_member's_sign": {"agree": 2, "disagree": 0}, "on_each_pair's_order": {"agree": 0, "disagree": 0, "too_close_to_tell": 1}, "mean_difference": 0.025, "mean_absolute_difference_as_percent_of_the_mean_size": 10.3, "mean_absolute_difference_in_changes_between_members_as_percent_of_their_mean_size": null}}}, {"quantity": "the reaction energy, in eV", "methods_and_checks": ["Plane-wave PAW DFT on slabs in the DFT code, with no zero-point terms. A learned potential proposed the structures, r²SCAN+rVV10 converged them, and any other method is a single point on those. Too few measurements were found to check this sort of step. Against 2 barriers to ethylene's leaving from ethyl groups on Si(001), with and without Ge, with zero-point terms added and the lowest of our mechanisms for each, r²SCAN+rVV10 was off by 0.06 eV on average (3% of their mean size), and too high in 1. On the same structures the error was 0.17 eV (9%) in HSE06-D3(BJ), 0.16 eV (8%) in rev-vdW-DF2, 0.59 eV (31%) in RPBE. Both references rest on desorption peaks with an assumed prefactor, and are uncertain by about 15%. RPBE has no dispersion term, so can put a state that dispersion binds, as it does a large adsorbed molecule, far too high. The methods' agreement is therefore also counted without it."], "members": [{"member": "AsHC(CH₃)₃* → AsH* + H* + CH₂C(CH₃)₂(g), at two bonded surface atoms (Ga–AsHC(CH₃)₃ and P–H)", "note": "Its own record lists a doubt.", "r²SCAN+rVV10": 1.0, "HSE06-D3(BJ)": 1.08, "rev-vdW-DF2": 0.89, "RPBE": 0.39}, {"member": "PHC(CH₃)₃* → PH* + H* + CH₂C(CH₃)₂(g), at two bonded surface atoms (Ga–PHC(CH₃)₃ and P–H)", "r²SCAN+rVV10": 1.26, "HSE06-D3(BJ)": 1.35, "rev-vdW-DF2": 1.13, "RPBE": 0.61}], "agreement": {"margin": 0.03, "all methods but RPBE": {"on_each_member's_sign": {"agree": 2, "disagree": 0}, "on_each_pair's_order": {"agree": 1, "disagree": 0}}, "all methods": {"on_each_member's_sign": {"agree": 2, "disagree": 0}, "on_each_pair's_order": {"agree": 1, "disagree": 0}}, "HSE06-D3(BJ) against r²SCAN+rVV10": {"on_each_member's_sign": {"agree": 2, "disagree": 0}, "on_each_pair's_order": {"agree": 1, "disagree": 0}, "mean_difference": 0.085, "mean_absolute_difference_as_percent_of_the_mean_size": 7.5, "mean_absolute_difference_in_changes_between_members_as_percent_of_their_mean_size": 3.8}, "rev-vdW-DF2 against r²SCAN+rVV10": {"on_each_member's_sign": {"agree": 2, "disagree": 0}, "on_each_pair's_order": {"agree": 1, "disagree": 0}, "mean_difference": -0.12, "mean_absolute_difference_as_percent_of_the_mean_size": 10.6, "mean_absolute_difference_in_changes_between_members_as_percent_of_their_mean_size": 7.7}, "RPBE against r²SCAN+rVV10": {"on_each_member's_sign": {"agree": 2, "disagree": 0}, "on_each_pair's_order": {"agree": 1, "disagree": 0}, "mean_difference": -0.63, "mean_absolute_difference_as_percent_of_the_mean_size": 55.8, "mean_absolute_difference_in_changes_between_members_as_percent_of_their_mean_size": 15.4}}}]}